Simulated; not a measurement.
{"property": "hyperfine couplings of a paramagnetic defect, as ESR and ENDOR would see them", "host": "hexagonal La₂O₃", "formula": "La2O3", "defect": "Hf on a site of La next to N on a site of O", "symbol": "Hf_La–N_O", "charge": -1, "spin_S": "1/2", "lies_on": "site 2 of O's 2 kinds (4 La at a mean 2.39 Å in the crystal)", "method": "Every coupling is calculated by DFT, and not measured, in the plane-wave PAW program VASP 6.6.1 (a patched build), with the tensors as in Szász, Hornos, Marsman and Gali (Phys. Rev. B 88, 075202). Each is under its method's name: the screened hybrid HSE06; DD-PBE0, an unscreened hybrid with a share of 1/ε∞ = 0.225 of exact exchange (with ε∞ from r²SCAN in our DFT code); the meta-GGA r²SCAN; or the GGA PBEsol. With less exact exchange a trapped carrier tends to spread further. The cell has 120 sites, on r²SCAN's lattice from our DFT code, with the Γ point alone, a cutoff of 400 eV and the PAW files Hf_sv, La_GW, N and O. The starting structure and the spin came from an earlier search over sites, shapes and spins, in r²SCAN and HSE06 in our DFT code. HSE06 relaxed it at that spin, aiming at forces under 0.05 eV/Å. Each method was then made self-consistent at that one structure and spin, from HSE06's orbitals. The contact term includes VASP's perturbative term for the core's polarisation at N and O, which VASP finds with a GGA's potential in every method. It leaves out the frozen core's polarisation at Hf and La. No quadrupole coupling is given for Hf and La, as the field gradient there depends too much on the PAW file or on spin–orbit coupling. The calculation is scalar-relativistic, with no spin–orbit coupling, and so has no g shift and no orbital term. It has no vibrations either. Nuclear spins, moments and abundances are from EasySpin's table, after Stone (IAEA INDC(NDS)-0658 and 0650).", "lab_check": "Couplings of a host's own d metal, or of a guest like it, with spin in its d shell are hardly checked, and may be as poor as those of other transition metals. For transition-metal guests' own nuclei, the method missed its check against 28 measured couplings: HSE06's median error in a coupling's size was 39%, with 8 within 30%. DD-PBE0's was 39%, r²SCAN's 51% and PBEsol's 48%. Even the 16 d³ and d⁵ ions of V to Fe, which have little orbital moment, were all too small in size in HSE06, by 30 to 57%. The 5 d⁷ and d⁸ ions of Co, Ni and Cu, whose orbital term is left out, were all too large, by 15 to 216%. For nuclei other than transition-metal guests' own, the method passed its check against 73 measured couplings of 45 centres: HSE06's median error in a coupling's size was 7%, with 65 within 30%. DD-PBE0's was 7%, r²SCAN's 10% and PBEsol's 19%. HSE06's median error in 16 measured quadrupole couplings' sizes was 8%, and 58 of 71 centres had the point group of their source's model. Signs weren't checked, and many of the measured values were read from abstracts or from others' tables. Another 8 measured centres have no finished calculation.", "known_error": "In tests in HSE06 on a few centres, the largest coupling of the atom with the most spin changed by up to 7% in a cell twice as large (5 centres, in SiC, AlN, Si₃N₄ and HfO₂), by up to 3% with a higher cutoff and finer grids (9 centres), and by under 1% when relaxed further (10). In the first two of those tests, weaker couplings changed by up to 11% and 6%. All of those were at the Γ point. For five more centres in smaller cells of InGaZnO₄, In₂O₃ and ZnO, three of them at a mean-value point, the higher cutoff and finer grids changed none by over 4%. In narrower gaps the spin reaches further, and the errors are larger: for Se⁺ in Si, in PBEsol, 512 sites on a mesh changed the nearest Si's coupling by about 20%, and a weaker one by over a factor of two. Each PAW file was tested on a few small radicals or free ions, against all-electron X2C in PySCF in the same functional, with the coupling's operator by our own code. Each isotope below has VASP's error in a for the worst test with s-like spin, and for the worst with pure p or d spin, whose a comes from polarisation alone, where there was such a test. Those errors are percentages of the all-electron HSE06 value, and a positive one lies on the side away from zero. With p or d spin, much of r²SCAN's and PBEsol's difference from HSE06 in a is this error in the core's treatment, so b and the atoms' spins compare the functionals more fairly. The field gradients weren't tested in that way. Quadrupole couplings of B, Zn, Ga, Ge and In may be somewhat off. Searching 61 defects again, with three times the random moves, found a lower state at 7 of their 183 stable charges (4%).", "definitions": "Couplings are for H = S·A·I, with the state's whole spin S, and include the sign of the isotope's magnetic moment. The isotropic part a is the contact term. The axial part b is half of the dipolar principal value of largest size, so an axial tensor has a + 2b along its axis and a − b across it. At g = 2, 28.0 MHz splits a line by 1 mT. Vzz is the electric field gradient's principal value of largest size, and η is |Vxx − Vyy|/|Vzz|. In the methods other than HSE06, b and Vzz are from the principal values whose axes lie nearest to HSE06's. An atom's spin is the net spin, in electrons, of all the space that is nearer to it than to any other atom, so a vacancy's is shared among its neighbours. The parts by angular momentum are those within its PAW sphere, which misses much of a diffuse orbital and can take in some of a neighbour's. Places are in Å from the defect's middle. They and the axes are in the Cartesian frame of the primitive cell below. A small v is a vacancy.", "notes": ["Spin lies in the d shell of La. Except in high-spin d⁵ and octahedral d³, the missing orbital term can change its couplings by up to a factor of three, or even their sign."], "structure_in_HSE06": {"in_words": "One Hf lies 0.44 Å from a 7-fold site of La, with 1 N at 2.03 Å and 4 O at 2.06 to 2.21 Å. One N lies 0.53 Å from a 4-fold site of O, with 1 Hf at 2.03 Å, 3 La at 2.44 to 2.60 Å and 1 O at 2.81 Å. Those two atoms are 2.03 Å apart.", "atoms_as_element_x_y_z_spin": ["Hf 0.00 1.01 0.02 0.02", "N 0.00 -1.01 -0.02 0.03", "O 0.00 0.94 -2.04 0.00", "O -1.87 1.81 -0.32 0.00", "O 1.87 1.81 -0.32 0.00", "O 0.00 2.54 1.62 0.00", "La 1.88 -2.53 0.36 0.11", "La -1.88 -2.53 0.36 0.11", "La 0.00 -1.42 -2.59 0.09", "O 2.29 -0.32 2.06 0.00", "O -2.29 -0.32 2.06 0.00", "O 2.01 -2.52 -2.06 0.07", "O -2.01 -2.52 -2.06 0.07", "O 0.00 -3.74 1.92 0.02", "La 0.00 -1.48 3.34 0.01", "La 2.03 1.93 -2.78 0.00", "La -2.03 1.93 -2.78 0.00", "La 1.98 4.14 0.38 0.00", "La -1.98 4.14 0.38 0.00"]}, "spin_on_all_atoms_by_element": {"HSE06": {"Hf": 0.02, "La": 0.53, "N": 0.03, "O": 0.42}, "DD-PBE0": {"Hf": 0.02, "La": 0.53, "N": 0.03, "O": 0.42}, "r²SCAN": {"Hf": 0.02, "La": 0.55, "N": 0.03, "O": 0.4}, "PBEsol": {"Hf": 0.02, "La": 0.56, "N": 0.03, "O": 0.39}}, "isotopes": {"¹⁷⁷Hf": {"I": "7/2", "γ/2π_MHz/T": 1.728, "Q_barn": 3.37, "natural_abundance_percent": 18.6, "tests_on_radicals": {"with pure d spin": "none", "with s-like spin": {"all_electron_a_in_HSE06_MHz": 511, "VASP's_error_percent": {"HSE06": 10, "r²SCAN": 10, "PBEsol": 12}}, "VASP's_error_in_b_in_HSE06_percent": -7}}, "¹⁴N": {"I": "1", "γ/2π_MHz/T": 3.078, "Q_barn": 0.02044, "natural_abundance_percent": 99.632, "tests_on_radicals": {"with s-like spin": {"all_electron_a_in_HSE06_MHz": 127, "VASP's_error_percent": {"HSE06": 2, "r²SCAN": 13, "PBEsol": 5}}, "with pure p spin": {"all_electron_a_in_HSE06_MHz": 26.2, "VASP's_error_percent": {"HSE06": 6, "r²SCAN": 67, "PBEsol": 22}}, "VASP's_error_in_b_in_HSE06_percent": 3}}, "¹³⁹La": {"I": "7/2", "γ/2π_MHz/T": 6.061, "Q_barn": 0.2, "natural_abundance_percent": 99.91, "tests_on_radicals": {"with pure d spin": "none", "with s-like spin": {"all_electron_a_in_HSE06_MHz": 2920, "VASP's_error_percent": {"HSE06": -8, "r²SCAN": -11, "PBEsol": -17}}, "VASP's_error_in_b_in_HSE06_percent": -2}}, "¹⁷O": {"I": "5/2", "γ/2π_MHz/T": -5.774, "Q_barn": -0.0256, "natural_abundance_percent": 0.038, "tests_on_radicals": {"with s-like spin": {"all_electron_a_in_HSE06_MHz": -275, "VASP's_error_percent": {"HSE06": 3, "r²SCAN": 15, "PBEsol": 6}}, "with pure p spin": {"all_electron_a_in_HSE06_MHz": -58.8, "VASP's_error_percent": {"HSE06": 5, "r²SCAN": 69, "PBEsol": 19}}, "VASP's_error_in_b_in_HSE06_percent": 2}}}, "about_the_shells": "No symmetry was imposed on the runs. The approximate point group has those of the crystal's operations that keep the nearby atoms within 0.07 Å (0.2 Å in a flexible network, if its bonds match), and the main spins and their couplings within 15%, in HSE06 or on a mesh if one was run. Spins and tensors are averaged over it, since the supercell and its k-point often have less symmetry than the defect. Where they split like nuclei by more than that, the group found is too low. A shell is the nuclei of one element that lie about as far from the defect's middle and whose principal values match within about 5% of the largest, by symmetry or by chance. Its values are their mean, and its place, neighbours and axis are those of one of them. Only the defect's own atoms, those with the most spin and the most strongly coupled are given, and none that lies nearly as close to the defect's image in the next cell. The values are for one frozen structure, whose spin can be gathered on fewer atoms than ESR finds. A real centre that hops or tunnels between like distortions shows their average, and one on another of the host's sites may differ.", "approximate_point_group": "Cs", "shells": [{"nucleus": "¹⁷⁷Hf", "count": 1, "role": "the defect's own", "place_Å": "0.00 1.01 0.02", "from_the_nearest_atom_with_the_most_spin_Å": 4.02, "neighbours": "1 N at 2.03 Å and 4 O at 2.06 to 2.21 Å", "spin_on_each_atom": {"HSE06": 0.019, "DD-PBE0": 0.018, "r²SCAN": 0.019, "PBEsol": 0.02}, "spin_in_its_sphere_in_HSE06": {"s": 0.001, "d": 0.015}, "isotropic_a_MHz": {"HSE06": 26.4, "DD-PBE0": 26.6, "r²SCAN": 23.3, "PBEsol": 24.0}, "axial_b_MHz": {"HSE06": -0.32, "DD-PBE0": -0.31, "r²SCAN": -0.26, "PBEsol": -0.3}, "principal_values_in_HSE06_MHz": [26.9, 26.4, 25.7], "axis_of_b_in_HSE06": "0.00 0.92 0.38"}, {"nucleus": "¹⁴N", "count": 1, "role": "the defect's own", "place_Å": "0.00 -1.01 -0.02", "from_the_nearest_atom_with_the_most_spin_Å": 2.44, "neighbours": "1 Hf at 2.03 Å and 3 La at 2.44 to 2.60 Å", "spin_on_each_atom": {"HSE06": 0.034, "DD-PBE0": 0.034, "r²SCAN": 0.032, "PBEsol": 0.029}, "spin_in_its_sphere_in_HSE06": {"p": -0.003}, "isotropic_a_MHz": {"HSE06": -1.13, "DD-PBE0": -1.07, "r²SCAN": -0.27, "PBEsol": -1.17}, "core's_part_of_a_in_HSE06_MHz": 0.18, "axial_b_MHz": {"HSE06": 0.45, "DD-PBE0": 0.45, "r²SCAN": 0.47, "PBEsol": 0.29}, "principal_values_in_HSE06_MHz": [-1.73, -1.43, -0.23], "axis_of_b_in_HSE06": "0.00 1.00 0.01", "quadrupole_coupling_eQVzz/h_MHz": {"HSE06": -1.12, "DD-PBE0": -1.11, "r²SCAN": -1.07, "PBEsol": -1.06}, "η_in_HSE06": 0.93}, {"nucleus": "¹³⁹La", "count": 2, "role": "the one with the most spin in HSE06", "place_Å": "1.88 -2.53 0.36", "neighbours": "6 O at 2.41 to 2.98 Å and 1 N at 2.44 Å", "spin_on_each_atom": {"HSE06": 0.106, "DD-PBE0": 0.105, "r²SCAN": 0.104, "PBEsol": 0.098}, "spin_in_its_sphere_in_HSE06": {"s": 0.001, "p": 0.004, "d": 0.041, "f": 0.009}, "isotropic_a_MHz": {"HSE06": 7.02, "DD-PBE0": 6.71, "r²SCAN": 13.5, "PBEsol": 13.9}, "axial_b_MHz": {"HSE06": 6.9, "DD-PBE0": 7.15, "r²SCAN": 6.66, "PBEsol": 6.98}, "principal_values_in_HSE06_MHz": [20.8, 1.0, -0.78], "axis_of_b_in_HSE06": "0.77 0.45 0.45"}, {"nucleus": "¹³⁹La", "count": 2, "place_Å": "-3.97 -1.47 -2.71", "from_the_nearest_atom_with_the_most_spin_Å": 3.86, "neighbours": "7 O at 2.32 to 2.81 Å", "spin_on_each_atom": {"HSE06": 0.005, "DD-PBE0": 0.005, "r²SCAN": 0.007, "PBEsol": 0.008}, "spin_in_its_sphere_in_HSE06": {"d": 0.003, "f": 0.002}, "isotropic_a_MHz": {"HSE06": 18.2, "DD-PBE0": 18.4, "r²SCAN": 16.5, "PBEsol": 17.9}, "axial_b_MHz": {"HSE06": -0.34, "DD-PBE0": -0.35, "r²SCAN": -0.37, "PBEsol": -0.35}, "principal_values_in_HSE06_MHz": [18.7, 18.4, 17.5], "axis_of_b_in_HSE06": "-0.30 0.14 0.94"}, {"nucleus": "¹³⁹La", "count": 1, "place_Å": "0.00 -1.42 -2.59", "from_the_nearest_atom_with_the_most_spin_Å": 3.67, "neighbours": "6 O at 2.35 to 2.82 Å and 1 N at 2.60 Å", "spin_on_each_atom": {"HSE06": 0.086, "DD-PBE0": 0.085, "r²SCAN": 0.084, "PBEsol": 0.081}, "spin_in_its_sphere_in_HSE06": {"s": 0.001, "p": 0.003, "d": 0.037, "f": 0.007}, "isotropic_a_MHz": {"HSE06": 5.15, "DD-PBE0": 5.14, "r²SCAN": 7.56, "PBEsol": 14.5}, "axial_b_MHz": {"HSE06": 4.62, "DD-PBE0": 4.85, "r²SCAN": 4.52, "PBEsol": 4.94}, "principal_values_in_HSE06_MHz": [14.4, 2.22, -1.17], "axis_of_b_in_HSE06": "0.00 0.85 -0.52"}, {"nucleus": "¹³⁹La", "count": 2, "place_Å": "-3.95 -6.03 0.39", "from_the_nearest_atom_with_the_most_spin_Å": 4.07, "neighbours": "7 O at 2.32 to 2.75 Å", "spin_on_each_atom": {"HSE06": 0.004, "DD-PBE0": 0.004, "r²SCAN": 0.006, "PBEsol": 0.007}, "spin_in_its_sphere_in_HSE06": {"d": 0.002, "f": 0.001}, "isotropic_a_MHz": {"HSE06": 12.3, "DD-PBE0": 12.5, "r²SCAN": 11.4, "PBEsol": 12.3}, "axial_b_MHz": {"HSE06": 0.25, "DD-PBE0": 0.25, "r²SCAN": 0.21, "PBEsol": 0.27}, "principal_values_in_HSE06_MHz": [12.8, 12.2, 11.9], "axis_of_b_in_HSE06": "-0.26 0.96 -0.10"}, {"nucleus": "¹³⁹La", "count": 1, "place_Å": "0.00 -5.94 0.37", "from_the_nearest_atom_with_the_most_spin_Å": 3.9, "neighbours": "7 O at 2.37 to 2.81 Å", "spin_on_each_atom": {"HSE06": 0.058, "DD-PBE0": 0.058, "r²SCAN": 0.059, "PBEsol": 0.059}, "spin_in_its_sphere_in_HSE06": {"p": 0.002, "d": 0.025, "f": 0.007}, "isotropic_a_MHz": {"HSE06": -7.94, "DD-PBE0": -7.93, "r²SCAN": -7.09, "PBEsol": -0.41}, "axial_b_MHz": {"HSE06": 3.08, "DD-PBE0": 3.25, "r²SCAN": 3.12, "PBEsol": 3.45}, "principal_values_in_HSE06_MHz": [-11.9, -10.1, -1.78], "axis_of_b_in_HSE06": "0.00 0.91 -0.42"}, {"nucleus": "¹⁷O", "count": 2, "place_Å": "2.01 -2.52 -2.06", "from_the_nearest_atom_with_the_most_spin_Å": 2.43, "neighbours": "4 La at 2.32 to 2.43 Å", "spin_on_each_atom": {"HSE06": 0.074, "DD-PBE0": 0.074, "r²SCAN": 0.069, "PBEsol": 0.062}, "spin_in_its_sphere_in_HSE06": {"p": 0.015}, "isotropic_a_MHz": {"HSE06": -2.2, "DD-PBE0": -2.07, "r²SCAN": -4.12, "PBEsol": -0.13}, "core's_part_of_a_in_HSE06_MHz": 2.74, "axial_b_MHz": {"HSE06": -3.88, "DD-PBE0": -3.89, "r²SCAN": -3.87, "PBEsol": -2.93}, "principal_values_in_HSE06_MHz": [-9.95, 1.71, 1.64], "axis_of_b_in_HSE06": "0.83 0.48 -0.29", "quadrupole_coupling_eQVzz/h_MHz": {"HSE06": 0.96, "DD-PBE0": 0.96, "r²SCAN": 0.88, "PBEsol": 0.81}, "η_in_HSE06": 0.68}], "agreement_between_methods": {"about": "Each is against HSE06. The overlap is 1 − Σ|s − s′|/Σ(|s| + |s′|) over all atoms, and is 1 where their spins are the same. The counts and the mean are over the shells above that have a principal value of 5 MHz or more in HSE06, and the mean is of the changes' sizes, in the principal value whose axis lies nearest to that of HSE06's largest. DD-PBE0 has nearly HSE06's share of exact exchange in this host, so their agreement is little test.", "DD-PBE0": {"overlap_of_the_atoms'_spins": 1.0, "shells_with_the_same_sign_of_a": "7 of 7", "same_strongest_shell": true, "mean_change_in_the_largest_principal_value_percent": 1}, "r²SCAN": {"overlap_of_the_atoms'_spins": 0.97, "shells_with_the_same_sign_of_a": "7 of 7", "same_strongest_shell": false, "mean_change_in_the_largest_principal_value_percent": 14}, "PBEsol": {"overlap_of_the_atoms'_spins": 0.92, "shells_with_the_same_sign_of_a": "7 of 7", "same_strongest_shell": false, "mean_change_in_the_largest_principal_value_percent": 30}}, "host_crystal": {"space_group": "P-3m1", "primitive_cell_Å": ["3.9352 0.0000 0.0000", "-1.9676 3.4080 0.0000", "0.0000 0.0000 6.1270"], "supercell_matrix": [[2, 4, 0], [2, -2, 0], [-1, -2, -2]], "nearest_image_Å": 13.6}, "run_times": ["a rough start in PBEsol or PBEsol+U, an HSE06 relaxation, and the couplings in HSE06 and then in the three other methods, in VASP (120 atoms): 10,397 s on 16 vCPUs (Intel Xeon)."]}